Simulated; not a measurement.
{"formula": "Mn3Sb4(N2H4)2(OH)2S8", "space_group": "P-1", "property": "dielectric response", "method": {"name": "r²SCAN+rVV10 finite displacements for the vibrations and the Born charges, by forces and Berry phases, and PBEsol+U (U = 3.9 eV on Mn) perturbation theory for the electronic permittivity, at 0 K, in its magnetic order", "program": "dft", "known_error": "In our tests on magnetic insulators, nearly all with a U, PBEsol's electronic permittivity on its own structures was typically 17% above the measured one (17 crystals, whose mean errors ran from 5 to 40%), and in CrN, where it stood in as it does here, both permittivities were about 35% above those of one measured film, but no tested crystal was molecular or hydrogen-bonded or was made of layers or chains."}, "notes": ["Harmonic stretches of bonds to H lie several per cent above the real ones.", "Any group that turns in the real crystal, and would add to the static permittivity, is held here in one orientation.", "The indices and the reflectance, at normal incidence, hold well below the gap and above the vibrations, and the polarisability is by Clausius and Mossotti's relation. A single permittivity is a mean over directions, and the single index and the reflectance follow from the mean electronic permittivity. The principal indices are listed lowest first, and the birefringence is their spread.", "Tensors have x along a and y in the plane of a and b, and a Born tensor is that of the atom at its site's listed position, with a row for each direction of the field. An element's sites are numbered in the structure's order.", "The listed frequencies are harmonic, at Γ and transverse, with each degenerate set given once. Stability away from Γ wasn't calculated.", "The values leave out spin–orbit coupling.", "The remaining notes are on the crystal's structure and ground state.", "Without a U, the gap in r²SCAN+rVV10 of a compound with moments on an open d shell can be several times too narrow.", "r²SCAN+rVV10 can choose the wrong magnetic order, or give one to a crystal that really has none."], "caution": "Some of these results are doubtful; see the notes after them.", "values": {"static_permittivity": 14.3, "electronic_permittivity": 6.62, "ionic_permittivity": 7.64, "refractive_index": 2.57, "principal_refractive_indices": [2.326, 2.615, 2.757], "birefringence": 0.431, "reflectance_below_the_gap": 0.194, "electronic_polarisability_Å3_per_formula_unit": 71.3, "static_permittivity_tensor": [[8.26, 1.11, -1.06], [1.11, 17.8, -1.1], [-1.06, -1.1, 16.8]], "electronic_permittivity_tensor": [[5.76, 0.08, -0.61], [0.08, 7.58, 0.14], [-0.61, 0.14, 6.51]], "born_charges_e": [{"site": "Mn1", "mean": 2.55, "tensor": [[2.01, 0.09, -0.08], [0.14, 2.51, -0.19], [0.73, -0.63, 3.11]]}, {"site": "Mn2", "mean": 2.59, "tensor": [[1.78, 0.31, 0.13], [0.36, 2.56, -0.19], [0.56, 0.25, 3.42]]}, {"site": "Sb1", "mean": 3.27, "tensor": [[2.16, 0.16, -0.81], [-0.3, 4.53, 0.01], [-0.92, -0.29, 3.11]]}, {"site": "Sb2", "mean": 2.44, "tensor": [[1.99, 0.25, -0.39], [1.09, 2.68, 0.7], [-0.76, 0.72, 2.66]]}, {"site": "O", "mean": -2.16, "tensor": [[-1.75, -0.02, 0.07], [-0.03, -1.9, 0.06], [-0.06, -0.24, -2.82]]}, {"site": "N1", "mean": -0.78, "tensor": [[-0.69, 0.12, 0.08], [-0.13, -0.59, 0.12], [-0.01, 0.03, -1.07]]}, {"site": "N2", "mean": -0.81, "tensor": [[-0.89, -0.13, 0], [0, -0.62, 0.07], [-0.08, 0.03, -0.93]]}, {"site": "H1", "mean": 0.41, "tensor": [[0.38, -0.06, 0.08], [-0.09, 0.57, -0.17], [0.2, -0.26, 0.28]]}, {"site": "H2", "mean": 0.37, "tensor": [[0.49, 0.05, 0.19], [0.06, 0.18, -0.11], [0.07, -0.05, 0.45]]}, {"site": "H3", "mean": 0.66, "tensor": [[1.08, -0.11, -0.41], [-0.14, 0.33, 0.04], [-0.7, 0.07, 0.57]]}, {"site": "H4", "mean": 0.34, "tensor": [[0.41, 0.08, -0.01], [0.03, 0.15, 0.08], [-0.12, 0.01, 0.45]]}, {"site": "H5", "mean": 0.47, "tensor": [[0.35, -0.23, -0.16], [-0.12, 0.43, 0.02], [-0.21, 0.13, 0.64]]}, {"site": "S1", "mean": -2.32, "tensor": [[-2.0, -0.23, 0.17], [-0.41, -2.91, 0.23], [0.63, 0.16, -2.05]]}, {"site": "S2", "mean": -1.91, "tensor": [[-1.93, -0.32, 0.06], [-0.32, -2.48, 0.27], [0.64, 0.47, -1.32]]}, {"site": "S3", "mean": -1.81, "tensor": [[-0.86, 0.12, 0.51], [0.2, -2.73, -0.47], [0.35, -0.64, -1.85]]}, {"site": "S4", "mean": -2.02, "tensor": [[-1.51, -0.02, 0.52], [-0.26, -1.46, -0.58], [0.05, -0.08, -3.11]]}], "infrared_active_frequencies_cm-1": [48, 62, 73, 76, 90, 98, 106, 113, 129, 136, 159, 163, 175, 176, 190, 205, 218, 228, 248, 271, 300, 305, 319, 324, 335, 342, 352, 366, 382, 494, 570, 765, 843, 984, 1153, 1164, 1284, 1413, 1598, 1608, 3333, 3345, 3412, 3441, 3505], "permittivity_that_each_adds": [0.69, 0.08, 0.29, 0.49, 0.19, 0.5, 0.28, 0.11, 0.29, 0.26, 0.72, 0.19, 0.05, 0.41, 0.34, 0.52, 0.24, 0.28, 0.26, 0.41, 0.15, 0.06, 0.06, 0.17, 0.02, 0.13, 0.1, 0.05, 0.05, 0.13, 0.01, 0.04, 0.02, 0.01, 0.01, 0.01, 0.0, 0.0, 0.01, 0.01, 0.0, 0.0, 0.0, 0.0, 0.01], "other_optical_frequencies_cm-1": [54, 60, 69, 77, 93, 97, 113, 116, 131, 139, 156, 157, 165, 175, 185, 205, 206, 230, 254, 274, 290, 293, 302, 318, 322, 340, 344, 356, 408, 491, 571, 764, 849, 984, 1152, 1163, 1284, 1412, 1593, 1608, 3333, 3345, 3413, 3443, 3505], "highest_polar_longitudinal_frequency_cm-1": 3516}, "structure": {"cell": {"a": 6.058, "b": 6.287, "c": 12.287, "alpha": 80.98, "beta": 90.21, "gamma": 82.8}, "sites": [["Mn", "1a", 0, 0, 0], ["Mn", "2i", 0.0584, 0.4711, 0.1297], ["Sb", "2i", 0.1604, 0.2267, 0.4603], ["Sb", "2i", 0.3616, 0.7349, 0.3012], ["O", "2i", 0.1343, 0.2992, 0.9957], ["N", "2i", 0.1995, 0.9309, 0.8525], ["N", "2i", 0.2423, 0.7044, 0.8408], ["H", "2i", 0.1139, 0.0085, 0.7827], ["H", "2i", 0.3142, 0.6947, 0.7661], ["H", "2i", 0.2916, 0.2787, 0.9777], ["H", "2i", 0.3476, 0.9939, 0.8523], ["H", "2i", 0.3606, 0.6325, 0.899], ["S", "2i", 0.0094, 0.3798, 0.6865], ["S", "2i", 0.2325, 0.8236, 0.5526], ["S", "2i", 0.2702, 0.1354, 0.2717], ["S", "2i", 0.3565, 0.7327, 0.1016]], "relaxed_in": "r²SCAN+rVV10", "starting_structure": "a calculated one from the Materials Cloud three-dimensional crystals database, as copied in the data set Massive Atomic Diversity"}, "ground_state": {"method": "r²SCAN+rVV10", "program": "dft", "energy_above_hull_meV_per_atom": 72, "magnetic_order": "antiferromagnetic"}, "notes_on_the_results": {"notes": ["Perturbation theory here doesn't take r²SCAN with spin, so the electronic permittivity is PBEsol+U's, on the same structure. HSE06 gave no electronic permittivity. One of its runs stopped before its end. So PBEsol stood in for HSE06, with a U of 3.9 eV on Mn. In our tests PBEsol+U's value was 8 to 34% above HSE06's in seven magnets, and 81% in one with a narrow gap, so it doesn't compare well with another crystal's in HSE06.", "Light that passes straight through the layers has indices of 2.544 and 2.752, which differ by 0.208.", "For a field straight across the layers the static permittivity is 8.10. Of the 7.64 that the ions add to the mean permittivity, 0.72 comes from the vibration at 159 cm⁻¹ (kinetic energy 56% S, 13% N, 12% Sb and 11% Mn) and 0.69 from that at 48 cm⁻¹ (50% Mn, 29% Sb and 13% S). The polar vibrations' mean frequency, weighted by what each adds and taken over inverse squares, is 104 cm⁻¹.", "The lowest optical vibration's kinetic energy is 50% Mn, 29% Sb and 13% S, and the highest one's 94% H.", "With so narrow a gap the electronic permittivity can be far off.", "The structure's symmetry forbids piezoelectricity.", "For comparison, the crystal was relaxed again and calculated wholly in PBEsol, with a U of 3.9 eV on Mn, without dispersion forces. Its volume there is 0.8% smaller. Its gap on the k-mesh is then 1.24 eV. That gives a mean electronic permittivity of 6.83 and no firm static one, with the lowest vibration at 42 cm⁻¹. That relaxation, and any run in PBEsol with phonons or Berry phases, count in this record's times, but not in its values."]}, "run_times": {"this_property": ["r²SCAN+rVV10 finite-difference Γ-point phonons with their ground state (62 atoms, 36 k-points, spin-polarised): 4.0 h on 16 vCPUs (Intel Xeon).", "r²SCAN+rVV10 single point with Berry-phase polarisation, 94 runs (62 atoms, 54 k-points, spin-polarised): 64 s to 5.4 min each on 16 vCPUs, summing to 4.4 h.", "HSE06 single point (62 atoms, 12 k-points, spin-polarised): 2.5 min on 16 vCPUs (AMD EPYC).", "HSE06 DFPT permittivity and Born charges with their ground state, unfinished (62 atoms, 12 k-points, spin-polarised): 20 h on 32 vCPUs (Intel Xeon).", "PBEsol+U single point, 2 runs (62 atoms, spin-polarised): 22 s (12 k-points) and 66 s (54 k-points) on 16 vCPUs (Intel Xeon).", "PBEsol+U single point with band energies, 6 runs (62 atoms, 54 k-points, spin-polarised): from 79 s (bands at 46 k-points) to 4.5 min (bands at 87 k-points) on 16 vCPUs (Intel Xeon), summing to 16 min.", "PBEsol+U DFPT permittivity and Born charges with their ground state (62 atoms, 36 k-points, further k-points of its own for the field's response, spin-polarised): 20 min on 16 vCPUs (Intel Xeon).", "PBEsol+U relaxation, 2 runs (62 atoms, spin-polarised): 39 s (12 k-points, 15 steps) and 92 s (54 k-points, 2 steps) on 16 vCPUs.", "PBEsol+U DFPT Γ-point phonons, permittivity and Born charges with their ground state (62 atoms, 36 k-points, further k-points of its own for the field's response, spin-polarised): 84 min on 16 vCPUs (Intel Xeon).", "Together these used 807 vCPU-hours."]}}